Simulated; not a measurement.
{"formula": "Ca2AgGe", "space_group": "P4/mmm", "property": "Bader charges", "method": {"name": "r²SCAN, with Bader's analysis of the density", "program": "our DFT code", "known_error": "In our tests on over 100 crystals, our DFT code's and VASP's mean charges of an element differed by 0.01 e in the median, and by about 0.3 e at most, in perchlorates, where our DFT code's match a calculation with all the electrons."}, "notes": ["A Bader charge is not an oxidation state: in a salt it's usually smaller, and in an alloy it also counts how the atoms share the space.", "Our own script averages the atoms' charges, and gives any maximum of the density on a bond between two like atoms of a non-metal or metalloid to those atoms.", "Electrons between the atoms, as in an electride, count as an atom's unless the density has a maximum there."], "caution": "The crystal's structure or ground state is in some doubt; see the notes after the results.", "structure": {"cell": {"a": 3.559, "c": 7.641}, "sites": [["Ca", "2g", 0, 0, 0.2594], ["Ag", "1c", 0.5, 0.5, 0], ["Ge", "1d", 0.5, 0.5, 0.5]], "relaxed_in": "r²SCAN", "starting_structure": "a calculated one from the Alexandria database"}, "values": {"mean_charges_e": {"Ca": 1.34, "Ag": -1.14, "Ge": -1.54}, "mean_basin_volumes_Å3": {"Ca": 14.6, "Ag": 33.2, "Ge": 34.4}}, "ground_state": {"method": "r²SCAN", "program": "our DFT code", "energy_above_hull_meV_per_atom": 107, "magnetic_order": "none"}, "notes_on_the_results": {"notes": ["The remaining notes are on the crystal's structure and ground state.", "Another structure of this formula, one from the Materials Project in space group Fm-3m, lies 60 meV per atom below the crystal."]}, "run_times": {"this_property": ["Our DFT code, r²SCAN single point with Bader charges (4 atoms, 2,028 k-points): 21 s on 4 vCPUs (Intel Xeon)."]}}